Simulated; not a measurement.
{"formula": "ScPt6Sn", "space_group": "P4/mmm", "property": "orbital make-up of the electronic states", "method": {"name": "r²SCAN, with Löwdin's projections of the states", "program": "our DFT code", "known_error": "In our tests on 61 crystals, our DFT code and VASP agreed within 0.05 eV on a centre and 1 point on a share nine times in ten, but another choice of orbitals often changes a share by 10 to 60% of itself, and typically moves a centre by 0.1 eV, or by 0.3 for an early metal's d and 0.7 for a metal's p."}, "notes": ["Our DFT code projects the states on free atoms' orbitals, made orthogonal by Löwdin's method, and our own script averages over energy, so counts and shares are approximate.", "A shell's centre is the mean energy of the middle 80% of its filled states, over all its element's atoms, and its marks are the means around their 10% and 90% points. Its count includes its share of the bonds, so a formally empty shell has one too.", "Energies are from the Fermi level, and states are counted down to −12 eV, or −17 for Sc 3d, Sn 5s and Sn 5p. A shell may have gaps between its marks, so its centre is a mean and needn't be a level. Weight in a distant band can pull a mark far out, and the centre too.", "Densities of states are of both spins, and are converged to about 5%, except beside narrow peaks and in dips. Those at the Fermi level are averaged over about 0.1 eV, so beside a steep edge they take in its tail.", "The rest of the states lies in shells that aren't named, such as most elements' outer s, or in no orbital, as between the atoms. Most metals' empty p shells aren't projected on, so their neighbours' counts and shares take in part of that weight.", "The d shell of Sc is wide enough to take in part of the neighbours' states, so its weight in the filled states and at the Fermi level can be too high.", "These states are calculated without spin–orbit coupling, which would split Pt 5d and Sn 5p."], "values": {"filled_shells": {"Sc 3d": {"electrons_per_atom": 1.8, "centre_eV": -3.2, "lower_mark_eV": -5.9, "upper_mark_eV": -1.0}, "Pt 5d": {"electrons_per_atom": 9.0, "centre_eV": -3.4, "lower_mark_eV": -5.7, "upper_mark_eV": -1.2}, "Sn 5s": {"electrons_per_atom": 1.5, "centre_eV": -8.0, "lower_mark_eV": -10.7, "upper_mark_eV": -1.3}, "Sn 5p": {"electrons_per_atom": 2.5, "centre_eV": -5.24, "lower_mark_eV": -7.6, "upper_mark_eV": -1.5}}, "states_at_the_fermi_level_per_eV_per_atom": 0.52, "mean_states_per_eV_per_atom_in_ranges_from_the_fermi_level": {"−1.5 to 0 eV": 0.76, "−0.3 to 0 eV": 0.69, "0 to 0.3 eV": 0.38, "0 to 1.5 eV": 0.34}, "shares_at_the_fermi_level_percent": {"Pt 5d": 85, "Sn 5p": 3, "Sc 3d": 2, "Sn 5s": 1, "the rest": 9}, "states_at_the_fermi_level_per_eV_per_atom_of_its_element": {"Sc 3d": 0.1, "Pt 5d": 0.58, "Sn 5s": 0.025, "Sn 5p": 0.12}}, "structure": {"cell": {"a": 3.998, "c": 8.021}, "sites": [["Sc", "1a", 0, 0, 0], ["Pt", "1c", 0.5, 0.5, 0], ["Pt", "1d", 0.5, 0.5, 0.5], ["Pt", "4i", 0, 0.5, 0.2456], ["Sn", "1b", 0, 0, 0.5]], "relaxed_in": "r²SCAN", "starting_structure": "a calculated one from the Alexandria database"}, "ground_state": {"method": "r²SCAN", "program": "our DFT code", "energy_above_hull_meV_per_atom": 0, "magnetic_order": "none"}, "notes_on_the_results": {"notes": ["Within 1.5 eV of the Fermi level the density of states, per eV and atom and averaged over about 0.1 eV, is highest (1.29) at −1.25 eV. Within 1.5 eV of the Fermi level it is lowest (0.11) at +0.50 eV."]}, "run_times": {"this_property": ["Our DFT code, r²SCAN single point with density of states (8 atoms, 405 k-points, 2,312-point k-mesh for the density of states): 13 s on 16 vCPUs (AMD EPYC)."]}}